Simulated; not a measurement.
{"formula": "Ba2CuAg3Sb4", "space_group": "P-4m2", "property": "orbital make-up of the electronic states", "method": {"name": "r²SCAN+rVV10, with Löwdin's projections of the states", "program": "our DFT code", "known_error": "In our tests on 61 crystals, our DFT code and VASP agreed within 0.05 eV on a centre and 1 point on a share nine times in ten, but another choice of orbitals often changes a share by 10 to 60% of itself, and typically moves a centre by 0.1 eV, or by 0.3 for an early metal's d and 0.7 for a metal's p."}, "notes": ["Our DFT code projects the states on free atoms' orbitals, made orthogonal by Löwdin's method, and our own script averages over energy, so counts and shares are approximate.", "A shell's centre is the mean energy of the middle 80% of its filled states, over all its element's atoms, and its marks are the means around their 10% and 90% points. Its count includes its share of the bonds, so a formally empty shell has one too.", "Energies are from the Fermi level, and states are counted down to −12 eV, or −17 for Ba 5p, Sb 5s and Sb 5p. A shell may have gaps between its marks, so its centre is a mean and needn't be a level. Weight in a distant band can pull a mark far out, and the centre too.", "Densities of states are of both spins, and are converged to about 5%, except beside narrow peaks and in dips. Those at the Fermi level are averaged over about 0.1 eV, so beside a steep edge they take in its tail.", "The rest of the states lies in shells that aren't named, such as most elements' outer s, or in no orbital, as between the atoms. Most metals' empty p shells aren't projected on, so their neighbours' counts and shares take in part of that weight.", "The empty d shell of Ba is projected on for the shares, and not for the counts.", "The d shell of Ba is wide enough to take in part of the neighbours' states, so its weight at the Fermi level can be too high.", "These states are calculated without spin–orbit coupling, which would split Ba 5p and Sb 5p."], "structure": {"cell": {"a": 4.771, "c": 11.436}, "sites": [["Ba", "2g", 0, 0.5, 0.2379], ["Cu", "1a", 0, 0, 0], ["Ag", "1b", 0.5, 0.5, 0], ["Ag", "2g", 0, 0.5, 0.6381], ["Sb", "1c", 0.5, 0.5, 0.5], ["Sb", "1d", 0, 0, 0.5], ["Sb", "2g", 0, 0.5, 0.8766]], "relaxed_in": "r²SCAN+rVV10", "starting_structure": "a calculated one from the Alexandria database"}, "values": {"filled_shells": {"Ba 5p": {"electrons_per_atom": 6.0, "centre_eV": -13.74, "lower_mark_eV": -13.9, "upper_mark_eV": -13.3}, "Cu 3d": {"electrons_per_atom": 9.8, "centre_eV": -2.54, "lower_mark_eV": -3.1, "upper_mark_eV": -1.6}, "Ag 4d": {"electrons_per_atom": 9.8, "centre_eV": -5.12, "lower_mark_eV": -5.7, "upper_mark_eV": -3.9}, "Sb 5s": {"electrons_per_atom": 1.8, "centre_eV": -9.33, "lower_mark_eV": -10.8, "upper_mark_eV": -4.0}, "Sb 5p": {"electrons_per_atom": 4.1, "centre_eV": -2.74, "lower_mark_eV": -5.8, "upper_mark_eV": -0.6}}, "states_at_the_fermi_level_per_eV_per_atom": 0.32, "mean_states_per_eV_per_atom_in_ranges_from_the_fermi_level": {"−1.5 to 0 eV": 0.5, "−0.3 to 0 eV": 0.4, "0 to 0.3 eV": 0.26, "0 to 1.5 eV": 0.17}, "shares_at_the_fermi_level_percent": {"Sb 5p": 63, "Ba 5d": 14, "Ag 4d": 8, "Cu 3d": 5, "Sb 5s": 4, "the rest": 6}, "states_at_the_fermi_level_per_eV_per_atom_of_its_element": {"Ba 5d": 0.23, "Cu 3d": 0.17, "Ag 4d": 0.089, "Sb 5s": 0.031, "Sb 5p": 0.51}}, "ground_state": {"method": "r²SCAN+rVV10", "program": "our DFT code", "energy_above_hull_meV_per_atom": 40, "magnetic_order": "none"}, "notes_on_the_results": {"notes": ["Within 1.5 eV of the Fermi level the density of states, per eV and atom and averaged over about 0.1 eV, is highest (0.65) at −1.40 eV. Within 1.5 eV of the Fermi level it is lowest (0.099) at +1.10 eV."]}, "run_times": {"this_property": ["Our DFT code, r²SCAN+rVV10 single point with density of states, 2 runs (10 atoms, 192 k-points, 1,176-point k-mesh for the density of states): 43 to 48 s each on 16 vCPUs (AMD EPYC).", "Of these, the runs added for the analysis of the shells (methods run: r²SCAN+rVV10) used 13 vCPU-minutes.", "Of these, the runs added for the analysis of the Fermi level (methods run: r²SCAN+rVV10) used 11 vCPU-minutes.", "A calculation may also rest on runs that weren't added for it."]}}